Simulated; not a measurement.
{"formula": "Ba2CaPd4In3", "space_group": "P-4m2", "property": "orbital make-up of the electronic states", "method": {"name": "r²SCAN, with Löwdin's projections of the states", "program": "our DFT code", "known_error": "In our tests on 61 crystals, our DFT code and VASP agreed within 0.05 eV on a centre and 1 point on a share nine times in ten, but another choice of orbitals often changes a share by 10 to 60% of itself, and typically moves a centre by 0.1 eV, or by 0.3 for an early metal's d and 0.7 for a metal's p."}, "notes": ["Our DFT code projects the states on free atoms' orbitals, made orthogonal by Löwdin's method, and our own script averages over energy, so counts and shares are approximate.", "A shell's centre is the mean energy of the middle 80% of its filled states, over all its element's atoms, and its marks are the means around their 10% and 90% points. Its count includes its share of the bonds, so a formally empty shell has one too.", "Energies are from the Fermi level, and states are counted down to −12 eV, or −17 for Ba 5p, In 5s and In 5p. A shell may have gaps between its marks, so its centre is a mean and needn't be a level. Weight in a distant band can pull a mark far out, and the centre too.", "Densities of states are of both spins, and are converged to about 5%, except beside narrow peaks and in dips. Those at the Fermi level are averaged over about 0.1 eV, so beside a steep edge they take in its tail.", "The rest of the states lies in shells that aren't named, such as most elements' outer s, or in no orbital, as between the atoms. Most metals' empty p shells aren't projected on, so their neighbours' counts and shares take in part of that weight.", "The empty d shells of Ba and Ca are projected on for the shares, and not for the counts.", "The d shells of Ba and Ca are wide enough to take in part of the neighbours' states, so their weight at the Fermi level can be too high.", "These states are calculated without spin–orbit coupling, which would split Ba 5p and In 5p."], "values": {"filled_shells": {"Ba 5p": {"electrons_per_atom": 6.0, "centre_eV": -13.88, "lower_mark_eV": -14.0, "upper_mark_eV": -13.6}, "Pd 4d": {"electrons_per_atom": 9.5, "centre_eV": -2.91, "lower_mark_eV": -3.7, "upper_mark_eV": -2.2}, "In 5s": {"electrons_per_atom": 1.4, "centre_eV": -5.54, "lower_mark_eV": -6.8, "upper_mark_eV": -1.4}, "In 5p": {"electrons_per_atom": 2.3, "centre_eV": -2.18, "lower_mark_eV": -4.6, "upper_mark_eV": -0.2}}, "states_at_the_fermi_level_per_eV_per_atom": 0.61, "mean_states_per_eV_per_atom_in_ranges_from_the_fermi_level": {"−1.5 to 0 eV": 0.4, "−0.3 to 0 eV": 0.56, "0 to 0.3 eV": 0.6, "0 to 1.5 eV": 0.6}, "shares_at_the_fermi_level_percent": {"In 5p": 40, "Ba 5d": 21, "Pd 4d": 13, "Ca 3d": 6, "In 5s": 4, "the rest": 16}, "states_at_the_fermi_level_per_eV_per_atom_of_its_element": {"Ba 5d": 0.66, "Ca 3d": 0.38, "Pd 4d": 0.21, "In 5s": 0.076, "In 5p": 0.81}}, "structure": {"cell": {"a": 4.792, "c": 11.169}, "sites": [["Ba", "2g", 0, 0.5, 0.2707], ["Ca", "1a", 0, 0, 0], ["Pd", "1c", 0.5, 0.5, 0.5], ["Pd", "1d", 0, 0, 0.5], ["Pd", "2g", 0, 0.5, 0.8583], ["In", "1b", 0.5, 0.5, 0], ["In", "2g", 0, 0.5, 0.6116]], "relaxed_in": "r²SCAN", "starting_structure": "a calculated one from the Alexandria database"}, "ground_state": {"method": "r²SCAN", "program": "our DFT code", "energy_above_hull_meV_per_atom": 39, "magnetic_order": "none"}, "notes_on_the_results": {"notes": ["Within 1.5 eV of the Fermi level the density of states, per eV and atom and averaged over about 0.1 eV, is highest (0.74) at +0.40 eV. Within 1.5 eV of the Fermi level it is lowest (0.23) at −1.35 eV."]}, "run_times": {"this_property": ["Our DFT code, r²SCAN single point with density of states, 2 runs (10 atoms, 256 k-points, 1,176-point k-mesh for the density of states): 44 to 46 s each on 16 vCPUs (AMD EPYC).", "Of these, the runs added for the analysis of the shells (methods run: r²SCAN) used 12 vCPU-minutes.", "Of these, the runs added for the analysis of the Fermi level (methods run: r²SCAN) used 12 vCPU-minutes.", "A calculation may also rest on runs that weren't added for it."]}}